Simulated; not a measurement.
{"formula": "Ag2HgSiTe4", "space_group": "I-42m", "property": "spin–orbit splittings at the band edges", "method": {"name": "r²SCAN with spin–orbit coupling", "program": "dft", "known_error": "In our tests on 11 semiconductors with no atom heavier than tellurium, r²SCAN's split-off energies were typically 5% under the measured ones (in Carrier and Wei, arXiv:cond-mat/0403409), while its gaps are usually too narrow, and its spin splittings have had only one test against measurement (Sakano et al., arXiv:1205.3005)."}, "notes": ["The bands, and so the gap, were made self-consistent with spin–orbit coupling, with no atom moved.", "The ground state's gap with the coupling is from another run, whose band edges were sought in another way.", "The remaining notes are on the crystal's structure and ground state.", "r²SCAN+rVV10 puts Cu's and Ag's filled d levels too high, so such a compound's gap is typically 0.6 to 1.1 eV too narrow, and can close.", "With spin–orbit coupling a gap in r²SCAN+rVV10 is usually too narrow, so it needn't be nearer the real one than the gap without."], "caution": "Some of these results are doubtful; see the notes after them.", "structure": {"cell": {"a": 6.281, "c": 12.567}, "sites": [["Ag", "4d", 0, 0.5, 0.25], ["Hg", "2a", 0, 0, 0], ["Si", "2b", 0, 0, 0.5], ["Te", "8i", 0.227, 0.227, 0.3779]], "relaxed_in": "r²SCAN+rVV10", "starting_structure": "a calculated one, made by putting other elements into a structure from the Materials Project or the Crystallography Open Database and relaxing it with the learned potential PET-OMat"}, "values": {"r²SCAN_gap_without_the_coupling_eV": 0.25, "r²SCAN_gap_with_the_coupling_eV": 0.06, "valence_top_at": "Γ", "conduction_bottom_at": "Γ", "valence_spin_splitting_meV": 15, "valence_spin_splitting_coefficient_α_eV_Å": 1.7, "conduction_spin_splitting_meV": 8, "conduction_spin_splitting_coefficient_α_eV_Å": 1.3}, "ground_state": {"method": "r²SCAN+rVV10", "program": "dft", "energy_above_hull_meV_per_atom": 15, "magnetic_order": "none"}, "notes_on_the_results": {"notes": ["In so narrow a gap the coupling may have inverted the bands, which this calculation doesn't check.", "r²SCAN's gap with the coupling, 0.06 eV, is well under HSE06's with spin–orbit coupling, 0.44, which can make the spin splittings many times too large.", "Without the coupling, the valence edge at Γ has three levels within 163 meV. With it, the second pair of levels there lies 76 meV lower than the first, and the third 666 meV lower. The closest fit to one threefold level has a split-off energy of 612 meV. That doesn't count as a value, since the coupling may have carried them past the other edge.", "Without the coupling, the conduction edge isn't a threefold level that lies clear of the other bands, so it gets no split-off energy.", "Spins at the valence edge: the band's two branches lie 15 meV apart. The edge lies 0.005 Å⁻¹ from Γ, where time reversal makes them meet, and 4.6 meV higher than the band there. Near Γ they part by 2αk, with a linear coefficient α of 1.69 eV Å across [0 0 1] and next to nothing along it. The two branches carry next to no spin. What they have is about 5% of a full spin, and its share on one axis, 50%, doesn't count.", "Spins at the conduction edge: the band's two branches lie 7.8 meV apart. Near Γ they part by 2αk, with a linear coefficient α of 1.29 eV Å across [0 0 1] and next to nothing along it. The spins turn the opposite way to k as k goes round the point, in Dresselhaus's pattern. Their component along any one axis makes up at most 50% of their squared length, with each direction of k weighted by its splitting squared."]}, "run_times": {"this_property": ["r²SCAN single point, 2 runs (8 atoms): 10 s (36 k-points) and 15 s (147 k-points) on 4 vCPUs (Intel Xeon).", "r²SCAN single point with band energies, 4 runs (8 atoms, 5×5×5 k-mesh): from 18 s (bands at 11 k-points) to 37 s (bands at 61 k-points) on 4 vCPUs (Intel Xeon), summing to 94 s.", "r²SCAN+SOC single point with band energies (8 atoms, 75 k-points, with a search for the band edges): 93 s on 16 vCPUs (AMD EPYC).", "Together these used 33 vCPU-minutes."]}}